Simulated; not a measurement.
{"formula": "Sr2Mg3Ag2", "space_group": "C2/m", "property": "electric field gradients and quadrupole couplings", "method": {"name": "r²SCAN", "program": "dft", "known_error": "In our tests on 74 crystals, 83 quadrupole couplings of various elements lay typically 10% from the measured ones, and within 25% four times in five, though small ones can be far off."}, "notes": ["The gradients are for atoms at rest. Vzz is the tensor's principal value of largest size. A coupling is the size of eQVzz/h, for the isotope's tabulated quadrupole moment Q (Stone, IAEA, INDC(NDS)-0833, 2021). A site's number counts its element's sites in the structure's order."], "caution": "Some of these results are doubtful; see the notes after them.", "values": {"sites": {"Sr": {"Vzz_1e21_V_per_m2": -3.26, "asymmetry": 0.88, "isotope": "87Sr", "quadrupole_coupling_size_MHz": 24.0, "highest_NQR_line_MHz": 3.74}, "Mg1": {"Vzz_1e21_V_per_m2": 1.92, "asymmetry": 0.05, "Vzz_axis": "at 86° to its shortest bond (to Ag)", "isotope": "25Mg", "quadrupole_coupling_size_MHz": 9.26, "highest_NQR_line_MHz": 2.78}, "Mg2": {"Vzz_1e21_V_per_m2": 0.82, "asymmetry": 0.86, "Vzz_axis": "at 80° to its shortest bond (to Ag)", "isotope": "25Mg", "quadrupole_coupling_size_MHz": 3.93, "highest_NQR_line_MHz": 1.06}, "Ag": {"Vzz_1e21_V_per_m2": 7.11, "asymmetry": 0.47}}}, "structure": {"cell": {"a": 11.534, "b": 4.585, "c": 8.123, "beta": 116.4}, "sites": [["Sr", "4i", 0.362, 0, 0.2248], ["Mg", "2a", 0, 0, 0], ["Mg", "4i", 0.1442, 0, 0.4338], ["Ag", "4i", 0.3631, 0, 0.7954]], "relaxed_in": "r²SCAN", "starting_structure": "a calculated one from the Alexandria database"}, "ground_state": {"method": "r²SCAN", "program": "dft", "energy_above_hull_meV_per_atom": 5, "magnetic_order": "none"}, "notes_on_the_results": {"notes": ["At Sr and Ag, a coarser mesh of k-points may change the gradient by up to a quarter, or by 0.04 × 10²¹ V/m² where it is small.", "Where the asymmetry is near 1, Vzz's sign and axis say little."]}, "run_times": {"this_property": ["r²SCAN single point with electric field gradients, 2 runs (7 atoms): 20 s (980 k-points) and 21 s (2,112 k-points) on 16 vCPUs (AMD EPYC)."]}}